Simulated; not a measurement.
{"formula": "CdTe", "space_group": "F-43m", "property": "phonon-limited carrier mobility", "of": {"carriers": "holes"}, "method": {"name": "Iterated Boltzmann equation with all phonons and electron–phonon matrix elements in PBEsol at the structure given, dipoles and quadrupoles included, on bands that our own script fitted to HSE06's, with spin–orbit coupling in the bands but not in the permittivities", "program": "ABINIT 10.8.3, and our DFT code for HSE06's bands", "known_error": "It leaves out defects, dopants and two-phonon scattering, and in our tests on ten mobilities it gave 0.7 to 3.2 times the measured value, and typically 1.7 times."}, "notes": ["The remaining notes are on the crystal's structure and ground state.", "Without spin–orbit coupling, a narrow gap in r²SCAN+rVV10 of a compound of Sb, Te, Hg or Tl can be too wide as well as too narrow.", "With spin–orbit coupling a gap in r²SCAN+rVV10 is usually too narrow, so it needn't be nearer the real one than the gap without."], "caution": "Some of these results are doubtful; see the notes after them.", "structure": {"cell": {"a": 6.52}, "sites": [["Cd", "4a", 0, 0, 0], ["Te", "4c", 0.25, 0.25, 0.25]], "relaxed_in": "r²SCAN+rVV10", "starting_structure": "a measured one from the Crystallography Open Database"}, "values": {"drift_mobility_300K_cm2_per_V_s": 110, "weighted_mobility_300K_cm2_per_V_s": 77, "diffusion_coefficient_300K_cm2_per_s": 2.8, "momentum_relaxation_time_300K_fs": 33, "acoustic_branches_share_of_resistance_to_nearest_5_percent": 10, "conductivity_mass_300K_in_electron_masses": 0.53, "density_of_states_mass_of_all_valleys_300K_in_electron_masses": 0.79, "effective_density_of_states_300K_1e19_per_cm3": 1.8, "modelled_seebeck_coefficient_at_1e18_per_cm3_300K_microvolt_per_K": 450, "modelled_highest_power_factor_300K_microwatt_per_cm_K2": 14, "electronic_permittivity": 7.3, "static_permittivity": 10.4, "highest_phonon_energy_meV": 20}, "measured": ["The measured hole mass is 0.72 mₑ, of the heavy hole (quoted by Mikhailov et al., arXiv:2304.07135, 2023).", "The measured static permittivity is 10.31, extrapolated to 0 K, by low-frequency capacitance measurements (Strzalkowski et al., Applied Physics Letters, 1976).", "The measured electronic permittivity is 7.21, at 300 K (quoted by Skelton et al., arXiv:2005.00277, 2020).", "The measured hole mobility is 100 cm²/(V s) (quoted on the web site oreilly.com).", "A static permittivity can change greatly with temperature where a phonon is soft.", "Defects scatter too, so a real sample's value tends to lie below a perfect crystal's."], "ground_state": {"method": "r²SCAN+rVV10", "program": "our DFT code", "energy_above_hull_meV_per_atom": 0, "magnetic_order": "none"}, "notes_on_the_results": {"notes": ["The holes lie in one valley at Γ. The band nearest the gap holds 95% of the holes, and the next bands hold the rest.", "The permittivities are PBEsol's, with its gap widened by 0.93 eV, as much as HSE06 widens it between PBEsol's edges. 1/ε∞ − 1/ε₀, together with the polar phonons' energy, sets how strongly those of long wavelength scatter. At shorter wavelengths the scattering keeps more of PBEsol's own screening.", "The Seebeck coefficient and the power factor are from a model with these carriers alone, in which the conductivity is a power of the energy, fitted to the Boltzmann equation's solution. The power factor is the highest within the doping that the model covers, at about 4 × 10¹⁹ per cm³. The model leaves out scattering by dopants, screening by their carriers, and phonon drag. In our tests on 19 samples of seven crystals, within the doping that it covers, it gave 0.3 to 1.4 times the measured Seebeck coefficients, and typically 0.8 times. It gave 1.2 to 6 times four measured power factors. With a third as many wavevectors the power factor is 9% higher.", "With PBEsol's own bands (conductivity mass 0.62 mₑ) and electronic permittivity (9.1), the mobility would be about 1.2 times as high. With a third as many wavevectors for the carriers, the mobility is 8% higher, so a finer mesh would probably lower it further."]}, "run_times": {"this_property": ["ABINIT, PBEsol search for band valleys with its ground state (2 atoms, bands with spin–orbit coupling): 1.8 min on 32 vCPUs (Intel Xeon).", "ABINIT, PBEsol DFPT electron–phonon coupling with its ground state and iterative Boltzmann mobilities (2 atoms, 4×4×4 q-mesh, k-meshes up to 60×60×60 near the band edge, bands with spin–orbit coupling): 16 min on 32 vCPUs (AMD EPYC)."]}}